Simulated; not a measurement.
{"formula": "KNiF3", "space_group": "Pm-3m", "property": "relaxed structure and ground state", "method": {"name": "RPBE", "program": "dft", "in_general": "The crystal is relaxed with density functional theory in a plane-wave PAW code, using RPBE, a GGA functional, with spin. DFT starts from a learned potential's guess (PET-MAD or PET-OMat) where that lies near the starting structure, and from the starting structure too where the guess goes far. A few collinear magnetic orders are tried wherever a moment survives, and the relaxation keeps the starting symmetry unless such an order lowers it. All this is at 0 K, for perfectly ordered crystals, without zero-point energy, spin–orbit coupling, a Hubbard U or long-range dispersion forces."}, "values": {"volume_Å3_per_atom": 14.24, "density_g_per_cm3": 3.61, "formation_energy_eV_per_atom": -2.119, "band_gap_eV": 1.61, "least_direct_gap_eV": 1.61, "magnetic_order": "antiferromagnetic", "net_spin_moment_μB_per_formula_unit": 0.0, "largest_atomic_spin_moment_μB": 1.6}, "structure": {"cell": {"a": 4.145}, "sites": [["K", "1a", 0, 0, 0], ["Ni", "1b", 0.5, 0.5, 0.5], ["F", "3c", 0, 0.5, 0.5]], "relaxed_in": "RPBE", "starting_structure": "a measured one from the Crystallography Open Database", "before_relaxation": {"space_group": "Pm-3m", "cell": {"a": 4}, "sites": [["K", "1a", 0, 0, 0], ["Ni", "1b", 0.5, 0.5, 0.5], ["F", "3c", 0, 0.5, 0.5]]}}, "measured": ["Measured at an unlisted temperature: a = 4.000 Å (Wyckoff, The Structure of Crystals, second edition, 1931; COD 5910032). Cells that old were often given in kX units, and so may be 0.2% too short. The relaxed volume is 11.3% larger."], "notes_on_the_results": {"notes": ["Relaxed KNiF₃: space group Pm-3m, 5 atoms in the primitive cell, 14.24 Å³ per atom, 3.61 g/cm³", "Neighbours: K has 12 F at 2.93 Å [KF₁₂ cuboctahedron]. Ni has 6 F at 2.07 Å [NiF₆ octahedron]. F has 2 Ni at 2.07 Å (180° apart) and 4 K at 2.93 Å. The shortest K–Ni distance is 3.59 Å.", "Formation energy: −2.119 eV per atom, from bcc K (space group Im-3m), ferromagnetic fcc Ni (space group Fm-3m) and F₂ molecules.", "Magnetism: antiferromagnetic, with no net moment. Spins are opposed in all of the Ni–Ni pairs at 4.14 Å and in none at 5.86 Å. The spins form alternating (111) layers, 2.4 Å apart. The pairs that F bridges at over 140° are Ni–F–Ni at 4.14 Å (180°), all opposed. The moments within atomic spheres, whose radii are about 0.4 of each atom's shortest bond and so grow with it, are Ni ±1.60 μB.", "This is the lowest state found from five collinear starts. On the structure relaxed from parallel spins, rougher runs with fewer k-points give the states these energies in meV per Ni, by the share of Ni–Ni pairs that are opposed: this order (all at 4.16 Å), −148; 2/3 at 4.16 Å, −103; 1/3 at 4.16 Å, −54; parallel, 0. With each relaxed and with the full k-points, this state lies 151 meV per Ni below parallel spins. The list leaves out the state without moments, which lies at +633.", "Band gap (RPBE): 1.61 eV, direct. That is in the zone of the magnetic cell, which is twice as large as the crystal's primitive cell and folds its bands."]}, "run_times": {"this_calculation": ["RPBE single point, 10 runs: from 3 s (5 atoms, 5×5×5 k-mesh, spin-polarised, light settings) to 7 s (5 atoms, 500 k-points, spin-polarised) on 4 vCPUs, summing to 43 s.", "RPBE relaxation, 2 runs (spin-polarised, 5 steps): 5 s (5 atoms, 7×7×7 k-mesh) and 5 s (10 atoms, 4×4×4 k-mesh) on 4 vCPUs (AMD EPYC).", "RPBE single point with band energies, 3 runs (10 atoms, 7×7×7 k-mesh, spin-polarised): from 6 s (bands at 19 k-points) to 8 s (bands at 33 k-points) on 4 vCPUs (AMD EPYC), summing to 20 s.", "Together these used 4.9 vCPU-minutes."]}}